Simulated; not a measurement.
{"formula": "RhSbP", "space_group": "P2_1/c", "property": "spin–orbit splittings at the band edges", "method": {"name": "r²SCAN with spin–orbit coupling", "program": "dft", "known_error": "In our tests on 11 semiconductors with no atom heavier than tellurium, r²SCAN's split-off energies were typically 5% under the measured ones (in Carrier and Wei, arXiv:cond-mat/0403409), while its gaps are usually too narrow, and its spin splittings have had only one test against measurement (Sakano et al., arXiv:1205.3005)."}, "notes": ["The bands, and so the gap, were made self-consistent with spin–orbit coupling, with no atom moved.", "The crystal has an inversion, which with time reversal keeps every level twofold, so no band's spins are split.", "Coordinates of k are in the reciprocal axes of the conventional cell."], "caution": "The crystal's structure or ground state is in some doubt; see the notes after the results.", "values": {"r²SCAN_gap_without_the_coupling_eV": 0.54, "r²SCAN_gap_with_the_coupling_eV": 0.5, "valence_top_at": "near k = (0.4, 0.5, −0.56)", "conduction_bottom_at": "near k = (0.47, 0.5, −0.53)", "valence_spin_splitting_meV": 0, "valence_spin_splitting_coefficient_α_eV_Å": 0, "conduction_spin_splitting_meV": 0, "conduction_spin_splitting_coefficient_α_eV_Å": 0}, "structure": {"cell": {"a": 6.239, "b": 6.199, "c": 6.256, "beta": 113.52}, "sites": [["Rh", "4e", 0.2058, 0.0158, 0.2032], ["Sb", "4e", 0.3421, 0.6237, 0.1402], ["P", "4e", 0.1488, 0.1364, 0.8273]], "relaxed_in": "r²SCAN", "starting_structure": "a calculated one from the Alexandria database"}, "ground_state": {"method": "r²SCAN", "program": "dft", "energy_above_hull_meV_per_atom": 0, "magnetic_order": "none"}, "notes_on_the_results": {"notes": ["Without the coupling, neither edge is a threefold level that lies clear of the other bands, so no split-off energy is given.", "The remaining notes are on the crystal's structure and ground state.", "Without spin–orbit coupling, a narrow gap in r²SCAN of a compound of Sb, Te, Hg or Tl can be too wide as well as too narrow."]}, "run_times": {"this_property": ["r²SCAN+SOC single point with band energies (12 atoms, 72 k-points, with a search for the band edges over many further k-points): 29 s on 16 vCPUs (AMD EPYC)."]}}